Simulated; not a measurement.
{"formula": "SrRhPtGe2", "space_group": "I-4m2", "property": "electric field gradients and quadrupole couplings", "method": {"name": "r²SCAN", "program": "dft", "known_error": "These runs use's own PAW data, which differ from the ground state's."}, "notes": ["The gradients are for atoms at rest. Vzz is the tensor's principal value of largest size. A coupling is the size of eQVzz/h, for the isotope's tabulated quadrupole moment Q (Stone, IAEA, INDC(NDS)-0833, 2021).", "Spin–orbit coupling is left out, which can move the gradients at and beside Pt. In our tests it moved some heavy elements' by next to nothing, and Bi's in Bi₂Se₃ by over half.", "We haven't compared a gradient at Pt with measurement, so the known error doesn't cover it."], "caution": "Some of these results are doubtful; see the notes after them.", "values": {"sites": {"Sr": {"Vzz_1e21_V_per_m2": -2.97, "asymmetry": 0.0, "isotope": "87Sr", "quadrupole_coupling_size_MHz": 21.9, "highest_NQR_line_MHz": 3.65}, "Rh": {"Vzz_1e21_V_per_m2": -2.64, "asymmetry": 0.0}, "Pt": {"Vzz_1e21_V_per_m2": -1.04, "asymmetry": 0.0, "Vzz_axis": "along c"}, "Ge": {"Vzz_1e21_V_per_m2": 5.05, "asymmetry": 0.49, "isotope": "73Ge", "quadrupole_coupling_size_MHz": 23.9, "highest_NQR_line_MHz": 3.91}}}, "structure": {"cell": {"a": 4.218, "c": 10.843}, "sites": [["Sr", "2a", 0, 0, 0], ["Rh", "2c", 0, 0.5, 0.25], ["Pt", "2d", 0, 0.5, 0.75], ["Ge", "4e", 0, 0, 0.3725]], "relaxed_in": "r²SCAN", "starting_structure": "a calculated one from the Alexandria database"}, "ground_state": {"method": "r²SCAN", "program": "dft", "energy_above_hull_meV_per_atom": 52, "magnetic_order": "none"}, "notes_on_the_results": {"notes": ["At Pt, a coarser mesh of k-points changes the gradient by 7%.", "By Löwdin's projections in the DFT code, Pt's d orbitals hold 8.95 electrons, and dxy + dx²−y² − (dxz + dyz)/2 − dz² is −0.08, with z along the axis of Vzz. These counts move charge from anions to cations, so they compare only between sites with like neighbours, and to about 0.03 electron. A positive imbalance makes Vzz more positive, but uneven p orbitals, which aren't counted, often outweigh it.", "The gradient at Pt is what is left of large parts that cancel.", "At Sr, Rh and Ge, a coarser mesh of k-points may change the gradient by up to a quarter, or by 0.04 × 10²¹ V/m² where it is small.", "The remaining notes are on the crystal's structure and ground state.", "Another structure of this formula, one built by analogy with a form of SrRhPtSn₂, in space group P4/nmm, lies 46 meV per atom below the crystal."]}, "run_times": {"this_property": ["r²SCAN single point with electric field gradients (5 atoms, 4,000 k-points): 64 s on 4 vCPUs (Intel Xeon).", "r²SCAN single point with electric field gradients on a coarser k-mesh as a check (5 atoms, 1,944 k-points): 45 s on 4 vCPUs (Intel Xeon).", "r²SCAN single point (5 atoms, 864 k-points): 16 s on 4 vCPUs (Intel Xeon).", "Together these used 8.3 vCPU-minutes."]}}